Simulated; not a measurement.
{"formula": "La3Zn9Ga2", "space_group": "Immm", "property": "Bader charges", "method": {"name": "r²SCAN, with Bader's analysis of the density", "program": "our DFT code", "known_error": "In our tests on over 100 crystals, our DFT code's and VASP's mean charges of an element differed by 0.01 e in the median, and by about 0.3 e at most, in perchlorates, where our DFT code's match a calculation with all the electrons."}, "notes": ["Sites are numbered by element in the order of the structure's list, and are given only where an element's atoms differ by 0.05 e or more.", "A Bader charge is not an oxidation state: in a salt it's usually smaller, and in an alloy it also counts how the atoms share the space.", "Our own script averages the atoms' charges, and gives any maximum of the density on a bond between two like atoms of a non-metal or metalloid to those atoms.", "Electrons between the atoms, as in an electride, count as an atom's unless the density has a maximum there."], "values": {"mean_charges_e": {"La": 1.41, "Zn": -0.38, "Ga": -0.4}, "charges_of_unlike_sites_e": {"La1": 1.45, "La2": 1.39, "Zn1": -0.23, "Zn2": -0.36, "Zn3": -0.44}, "mean_basin_volumes_Å3": {"La": 22.4, "Zn": 18.5, "Ga": 20.5}}, "structure": {"cell": {"a": 4.462, "b": 9.352, "c": 13.154}, "sites": [["La", "2a", 0, 0, 0], ["La", "4i", 0, 0, 0.3052], ["Zn", "2d", 0.5, 0, 0.5], ["Zn", "8l", 0, 0.2768, 0.1428], ["Zn", "8l", 0, 0.3643, 0.3403], ["Ga", "4h", 0, 0.2105, 0.5]], "relaxed_in": "r²SCAN", "starting_structure": "a calculated one from the Alexandria database"}, "ground_state": {"method": "r²SCAN", "program": "our DFT code", "energy_above_hull_meV_per_atom": 87, "magnetic_order": "none"}, "run_times": {"this_property": ["Our DFT code, r²SCAN single point with Bader charges (14 atoms, 324 k-points): 18 s on 16 vCPUs (AMD EPYC)."]}}